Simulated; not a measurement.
{"formula": "TlPd3O4", "space_group": "Fm-3m", "property": "orbital make-up of the electronic states", "method": {"name": "r²SCAN, with Löwdin's projections of the states", "program": "our DFT code", "known_error": "In our tests on 61 crystals, our DFT code and VASP agreed within 0.05 eV on a centre and 1 point on a share nine times in ten, but another choice of orbitals often changes a share by 10 to 60% of itself, and typically moves a centre by 0.1 eV, or by 0.3 for an early metal's d and 0.7 for a metal's p."}, "notes": ["Our DFT code projects the states on free atoms' orbitals, made orthogonal by Löwdin's method, and our own script averages over energy, so counts and shares are approximate.", "A shell's centre is the mean energy of the middle 80% of its filled states, over all its element's atoms, and its marks are the means around their 10% and 90% points. Its count includes its share of the bonds, so a formally empty shell has one too.", "What a shell has below the lowest energy that is counted, as in the 2s bands of N, O and F, is left out, so its count can be short.", "Energies are from the valence-band top, and states are counted down to −12 eV, or −17 for Tl 6s. A shell may have gaps between its marks, so its centre is a mean and needn't be a level. Weight in a distant band can pull a mark far out, and the centre too.", "The shares of the highest filled and the lowest empty state are means over any states that are degenerate with them. Those within 0.3 eV can differ, since a flatter band nearby can outweigh that state.", "The rest of the states lies in shells that aren't named, such as most elements' outer s, or in no orbital, as between the atoms. Most metals' empty p shells aren't projected on, so their neighbours' counts and shares take in part of that weight.", "These states are calculated without spin–orbit coupling, which would split Tl 6p.", "The remaining notes are on the crystal's structure and ground state.", "In our tests on compounds of Rh, Ir, Pd, Pt or Au with oxygen or a halogen, the gap in r²SCAN was typically 30 to 50% narrower than HSE06's, which may itself be too wide.", "With spin–orbit coupling a gap in r²SCAN is usually too narrow, so it needn't be nearer the real one than the gap without."], "structure": {"cell": {"a": 9.621}, "sites": [["Tl", "4a", 0, 0, 0], ["Tl", "4b", 0.5, 0.5, 0.5], ["Pd", "24d", 0, 0.25, 0.25], ["O", "32f", 0.1418, 0.1418, 0.1418]], "relaxed_in": "r²SCAN", "starting_structure": "a calculated one from the Materials Project"}, "values": {"filled_shells": {"Tl 6s": {"electrons_per_atom": 1.4, "centre_eV": -4.69, "lower_mark_eV": -7.1, "upper_mark_eV": -0.8}, "Tl 6p": {"electrons_per_atom": 0.8, "centre_eV": -2.97, "lower_mark_eV": -6.3, "upper_mark_eV": -0.6}, "Pd 4d": {"electrons_per_atom": 8.5, "centre_eV": -2.26, "lower_mark_eV": -5.9, "upper_mark_eV": -0.6}, "O 2p": {"electrons_per_atom": 4.9, "centre_eV": -4.16, "lower_mark_eV": -6.5, "upper_mark_eV": -0.8}}, "shares_within_0.3_eV_of_the_valence_band_top_percent": {"Pd 4d": 65, "O 2p": 23, "Tl 6p": 1, "Tl 6s": 1, "the rest": 9}, "shares_within_0.3_eV_of_the_conduction_band_bottom_percent": {"Pd 4d": 51, "O 2p": 24, "Tl 6p": 13, "the rest": 13}, "shares_of_the_highest_filled_state_percent": {"Pd 4d": 68, "O 2p": 20, "the rest": 12}, "shares_of_the_lowest_empty_state_percent": {"Pd 4d": 57, "O 2p": 24, "Tl 6p": 3, "Tl 6s": 1, "the rest": 15}}, "ground_state": {"method": "r²SCAN", "program": "our DFT code", "energy_above_hull_meV_per_atom": 0, "magnetic_order": "none"}, "run_times": {"this_property": ["Our DFT code, r²SCAN single point with density of states (16 atoms, 5×5×5 k-mesh, 10×10×10 k-mesh for the density of states): 14 s on 16 vCPUs (AMD EPYC)."]}}